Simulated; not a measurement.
{"formula": "LaSc2Zn6", "space_group": "P6/mmm", "property": "Bader charges", "method": {"name": "r²SCAN, with Bader's analysis of the density", "program": "our DFT code", "known_error": "In our tests on over 100 crystals, our DFT code's and VASP's mean charges of an element differed by 0.01 e in the median, and by about 0.3 e at most, in perchlorates, where our DFT code's match a calculation with all the electrons."}, "notes": ["A Bader charge is not an oxidation state: in a salt it's usually smaller, and in an alloy it also counts how the atoms share the space.", "Our own script averages the atoms' charges, and gives any maximum of the density on a bond between two like atoms of a non-metal or metalloid to those atoms.", "Electrons between the atoms, as in an electride, count as an atom's unless the density has a maximum there."], "caution": "The crystal's structure or ground state is in some doubt; see the notes after the results.", "structure": {"cell": {"a": 7.698, "c": 3.311}, "sites": [["La", "1a", 0, 0, 0], ["Sc", "2c", "1/3", "2/3", 0], ["Zn", "6k", 0.3431, 0, 0.5]], "relaxed_in": "r²SCAN", "starting_structure": "a calculated one from the Alexandria database"}, "values": {"mean_charges_e": {"La": 1.18, "Sc": 1.5, "Zn": -0.7}, "mean_basin_volumes_Å3": {"La": 21.6, "Sc": 12.8, "Zn": 20.5}}, "ground_state": {"method": "r²SCAN", "program": "our DFT code", "energy_above_hull_meV_per_atom": 77, "magnetic_order": "ferromagnetic"}, "notes_on_the_results": {"notes": ["The remaining notes are on the crystal's structure and ground state.", "DFT often gives a metal weak moments that the real one lacks, so this one's may not be real."]}, "run_times": {"this_property": ["Our DFT code, r²SCAN single point with Bader charges (9 atoms, 735 k-points, spin-polarised): 67 s on 4 vCPUs (AMD EPYC)."]}}